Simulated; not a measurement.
{"formula": "Mn2Ir", "space_group": "Pnma", "property": "Mössbauer parameters", "of": {"nucleus": "193Ir"}, "method": {"name": "r²SCAN", "program": "dft", "known_error": "These runs use the DFT code's usual PAW data, as the ground state did."}, "notes": ["The hyperfine field rests on the calculated magnetic order, leaves out its orbital and dipolar parts, which can be as large, and isn't given as a value. It has hardly been tested at this nucleus, and may be several times off.", "Spin–orbit coupling is left out, which can move the gradients at and beside Ir. In our tests it moved some heavy elements' by next to nothing, and Bi's in Bi₂Se₃ by over half.", "The gradients are those of the magnetic state, whose order, uneven filling of the orbitals or slight distortion can give a site a gradient or an asymmetry that the structure's symmetry forbids.", "The remaining notes are on the crystal's structure and ground state.", "r²SCAN can give a metal moments that are too large, or that the real one lacks, and can choose the wrong order.", "r²SCAN's large moments on Mn made several metals' volumes over 5% too large in our tests."], "structure": {"cell": {"a": 5.397, "b": 3.81, "c": 8.087}, "sites": [["Mn", "4c", 0.1163, 0.25, 0.2404], ["Mn", "4c", 0.1332, 0.25, 0.5831], ["Ir", "4c", 0.1322, 0.25, 0.9134]], "relaxed_in": "r²SCAN", "starting_structure": "a calculated one from the Alexandria database"}, "values": {"sites": {"Ir": {"isomer_shift_mm_per_s": 0.73, "quadrupole_splitting_mm_per_s": 1.13, "Vzz_1e21_V_per_m2": 7.3, "asymmetry": 0.21, "Vzz_axis": "at 46° to its shortest bond (to Mn)", "contact_hyperfine_field_T": null}}}, "ground_state": {"method": "r²SCAN", "program": "dft", "energy_above_hull_meV_per_atom": null, "magnetic_order": "antiferromagnetic"}, "notes_on_the_results": {"notes": ["The parameters are for atoms at rest. Velocities are for the γ ray of 73 keV. The splitting has the sign of eQVzz, for the ground level's tabulated quadrupole moment Q of +751 mb (Stone, IAEA, INDC(NDS)-0833, 2021).", "At Ir the calculation gives a contact hyperfine field of size 36.8 T.", "By Löwdin's projections in the DFT code, Ir's d orbitals hold 8.19 electrons, and dxy + dx²−y² − (dxz + dyz)/2 − dz² is −0.02, with z along the axis of Vzz. These counts move charge from anions to cations, so they compare only between sites with like neighbours, and to about 0.03 electron. A positive imbalance makes Vzz more positive, but uneven p orbitals, which aren't counted, often outweigh it.", "The isomer shift is against Ir metal, from the density at the nucleus by a straight line that is fitted to the measured shifts of 7 sites. So few sites make the known error itself unsure, and five of them are complex ions, which we calculated in salts of our own choice.", "The remaining notes are on the crystal's structure and ground state.", "We don't give the energy above the hull, which is in doubt."]}, "run_times": {"this_property": ["r²SCAN single point with electric field gradients (12 atoms, 1,056 k-points, spin-polarised): 2.0 min on 16 vCPUs (Intel Xeon).", "r²SCAN single point with electric field gradients on a coarser k-mesh as a check (12 atoms, 528 k-points, spin-polarised): 2.4 min on 4 vCPUs (Intel Xeon).", "r²SCAN single point (12 atoms, 528 k-points, spin-polarised): 90 s on 16 vCPUs (AMD EPYC).", "Together these used 67 vCPU-minutes."]}}